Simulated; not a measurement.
{"material": "amorphous SiO₂/largely crystalline HfO₂ with an oxide layer of 50% Gd and 50% Ho", "family": "dipole layers between amorphous silica and largely crystalline hafnia", "design": {"dopant": "Ho", "codopant": "Gd", "share": 50}, "added_cations_1e14_per_cm2": {"Gd": 3.63, "Ho": 3.63}, "method": "Learned potentials made this structure. NEP89 quenched the two films, and PET-MAD relaxed them, and then, with every mass set to 25 u, melted the middle of the stack at 5000 K, held it at 3200 K for 4.5 ps, cooled it to 1400 K in 9 ps and then to 100 K, and relaxed it. r²SCAN in VASP at 420 eV (PAW, Γ point, dipole correction) then relaxed it for up to 12 steps, towards 0.12 eV/Å. Atoms tagged 0 stayed where the potentials put them, and those tagged 2 moved as one body. A threshold shift is the vacuum step of a blank, which is the same stack with a layer of HfO₂, less this stack's. The learned potential is poor for open 4f shells, so it melted Y in place of Gd, and only the DFT relaxation tells the two apart. There Gd is trivalent, with its 4f electrons held in the core, so their levels are left out of the gap. The learned potential is poor for open 4f shells, so it melted Y in place of Ho, and only the DFT relaxation tells the two apart. There Ho is trivalent, with its 4f electrons held in the core, so their levels are left out of the gap. Our DFT code has no PAW file of Eu, Gd or Yb with 4f in the core, so VASP calculated these cells. The undoped ones are our DFT code's.", "check_against_measurements": "This method missed its check: for six elements, differences between mean shifts were 0.32 V off, where 0.25 was allowed and predicting no change gives 0.44. That supports a large change's direction, and not its size. The other quantities are unchecked. Measured with Gd alone, in other stacks: about −0.35 V from a cap of unknown dose, though +0.11 V without the gate's silicon overlayer (Caraveo-Frescas et al., Applied Physics Letters, 2012). No measured shift was compared for Ho.", "limits": "There is no silicon channel, gate metal or fixed charge, and the layer was put at the interface by hand. The potentials have no explicit long-range electrostatics. PET-MAD's energies favour large dipoles more than r²SCAN's do, so it probably exaggerates differences between layers. The slab's free faces can set its gap. The melt's height is fixed by an assumed volume for each oxide, which the added thickness mostly repeats.", "note": "This is one small glass. Its step scatters from glass to glass by 0.6 to 1.2 V, depending on the layer, so only the mean of many is a prediction. A state's shares are of its weight inside VASP's PAW spheres, and another division would give other shares.", "caution": "Some of these results are doubtful; see the notes after them.", "zero_of_the_shifts": "The blank only adds HfO₂ to HfO₂, which should shift nothing, yet its vacuum step lies 0.26 ± 0.05 V from that of the stack with no layer, for an unknown cause. So the zero of these shifts is unsure by about that much, and those from the blank were mostly more negative than the measured ones.", "threshold_shift_of_all_cells_V": {"mean": -0.358, "standard_error": 0.07, "cells": 127, "mean_from_the_stack_with_no_layer": -0.099}, "r2SCAN": {"vacuum_step_hafnia_less_silica_eV": -1.47, "slab_gap_eV": 4.005, "highest_filled_state_shares": {"O": 0.89, "Si": 0.0, "Hf": 0.02, "Ho": 0.04, "Gd": 0.06}, "lowest_empty_state_shares": {"O": 0.14, "Si": 0.0, "Hf": 0.86, "Ho": 0.0, "Gd": 0.0}, "threshold_shift_V": -0.21, "largest_force_left_eV_per_angstrom": 0.138, "dopants": {"Gd": {"effective_coordination_number": 5.8, "oxygen_bond_angstrom": 2.304, "share_of_its_oxygens_on_Si": 0.32, "share_of_its_oxygens_on_Hf": 0.64}, "Ho": {"effective_coordination_number": 5.16, "oxygen_bond_angstrom": 2.266, "share_of_its_oxygens_on_Si": 0.53, "share_of_its_oxygens_on_Hf": 0.41}}, "Si_O_Si_bridges": 43, "oxygens_on_one_Si": 10, "O_O_bonds": 0}, "structure_from_the_learned_potentials": {"cell_angstrom": [10.5, 10.5, 29.0], "elements": "O O Si O O Si O Si Si O O O Si O O O O O O O O O O Si O O O O O Si Si O Si Si O O O O Si O O O O Si Si O Si Si Si O O Si Si O Si O O O Si O O O Si O Si O O Si O O O Si O O Hf O O O Hf O Hf O O O O O O Hf O O Hf O O O O O Hf O Hf O Hf O Hf O Hf Hf O Hf Hf Hf O Hf O O Hf O O Hf O Hf O Hf O O O O O O O O Hf Hf O Hf O O O O Hf O Hf O O O Ho O Ho Gd Gd O O Ho O Ho Gd O O O O O O O Gd O", "tags": "10111001000001111011110001100110010111100010001010000010110100100001101012122121121112211211112112221122221222212121212211221221111211122221121211111111111111111111", "positions_angstrom": [[6.782, 6.724, 11.143], [4.267, 9.809, 8.812], [2.84, 1.6, 11.601], [10.372, 3.027, 13.765], [5.764, 4.496, 12.225], [1.011, 0.326, 6.764], [6.202, 9.382, 6.891], [7.756, 9.654, 13.084], [4.406, 6.244, 7.233], [1.91, 1.123, 5.663], [3.037, 5.492, 7.624], [6.726, 3.792, 5.203], [10.164, 8.204, 6.652], [1.163, 6.49, 9.95], [8.799, 0.407, 13.335], [3.058, 0.252, 12.525], [9.025, 2.916, 11.522], [7.624, 4.59, 7.622], [2.285, 9.241, 10.567], [6.328, 10.038, 13.748], [1.36, 2.215, 11.829], [2.954, 1.186, 10.05], [8.337, 10.475, 7.882], [10.288, 6.881, 9.193], [7.386, 8.302, 8.93], [1.898, 4.031, 9.39], [7.748, 9.13, 11.524], [5.408, 3.419, 7.485], [9.9, 5.67, 8.187], [2.435, 9.216, 12.216], [6.571, 5.885, 12.544], [10.489, 1.35, 7.47], [3.357, 1.663, 6.19], [1.696, 5.108, 10.62], [8.288, 2.269, 6.55], [0.48, 4.571, 11.642], [2.876, 5.241, 11.669], [4.132, 2.465, 12.117], [7.74, 7.86, 10.486], [9.252, 4.658, 5.7], [2.946, 2.609, 7.47], [0.332, 9.541, 6.038], [8.381, 9.818, 18.562], [2.288, 4.052, 7.799], [7.985, 3.82, 6.231], [8.599, 2.178, 9.186], [7.809, 2.753, 10.46], [4.647, 9.438, 7.27], [2.796, 10.221, 9.359], [0.233, 6.815, 6.016], [1.908, 10.267, 7.988], [6.268, 4.406, 8.474], [8.918, 1.454, 7.788], [4.84, 5.424, 5.867], [10.497, 3.109, 12.166], [10.433, 8.205, 8.266], [3.618, 8.258, 12.743], [6.852, 3.961, 9.894], [7.622, 9.087, 7.545], [9.206, 7.179, 10.348], [4.16, 0.255, 6.417], [5.475, 5.844, 8.442], [5.71, 2.905, 12.372], [4.175, 7.852, 7.023], [10.364, 5.351, 6.655], [8.543, 8.26, 6.492], [1.026, 4.237, 6.798], [4.279, 7.482, 14.035], [5.646, 6.792, 13.519], [4.233, 2.712, 5.273], [6.647, 2.022, 11.336], [5.255, 3.833, 5.888], [8.9, 4.025, 16.245], [6.576, 0.788, 23.736], [6.685, 2.705, 19.605], [6.579, 4.287, 23.746], [1.325, 0.786, 23.737], [7.952, 7.537, 16.787], [2.62, 9.528, 23.368], [0.171, 7.789, 20.012], [6.569, 6.022, 19.654], [9.346, 2.535, 21.977], [5.83, 0.737, 19.941], [7.936, 7.527, 19.556], [5.051, 0.544, 16.321], [9.018, 7.787, 23.789], [6.624, 6.034, 21.785], [1.678, 2.439, 16.119], [5.474, 4.306, 20.203], [6.621, 9.537, 21.779], [1.387, 6.052, 19.639], [0.273, 0.823, 20.111], [2.877, 0.837, 19.861], [5.416, 7.79, 20.192], [6.625, 2.544, 21.783], [10.421, 5.998, 18.026], [9.46, 4.089, 18.153], [1.373, 6.032, 21.785], [2.623, 2.531, 23.37], [6.577, 7.789, 23.738], [6.869, 9.312, 19.702], [8.402, 2.184, 18.659], [7.872, 9.534, 23.363], [4.093, 9.53, 21.977], [10.459, 0.785, 22.263], [7.873, 2.533, 23.367], [8.256, 0.518, 16.162], [7.873, 6.034, 23.37], [2.622, 6.029, 23.372], [10.458, 7.784, 22.264], [3.766, 7.781, 23.795], [4.402, 0.699, 18.194], [3.771, 4.28, 23.797], [2.598, 4.25, 19.551], [5.207, 7.782, 22.267], [2.7, 7.802, 20.046], [4.095, 6.032, 21.984], [9.57, 0.776, 17.712], [1.325, 7.781, 23.74], [10.462, 4.285, 22.267], [0.23, 1.016, 15.89], [1.611, 9.62, 19.653], [9.018, 0.782, 23.788], [9.344, 9.536, 21.971], [5.63, 9.261, 18.129], [3.766, 0.776, 23.79], [1.375, 2.541, 21.783], [3.067, 9.518, 18.107], [0.124, 4.29, 20.091], [0.366, 2.569, 17.982], [4.063, 7.814, 18.587], [5.212, 4.284, 22.271], [5.28, 6.14, 18.129], [1.617, 2.429, 19.673], [2.86, 2.286, 14.588], [4.098, 2.534, 21.983], [1.371, 9.532, 21.781], [9.021, 4.283, 23.79], [5.207, 0.782, 22.265], [5.365, 2.617, 18.169], [9.463, 7.977, 18.074], [1.328, 4.284, 23.745], [7.806, 4.547, 19.175], [9.346, 6.034, 21.981], [10.265, 9.696, 14.626], [10.421, 8.015, 16.107], [8.433, 2.244, 14.685], [3.889, 4.341, 17.87], [1.597, 6.613, 16.061], [2.887, 2.09, 17.653], [2.681, 6.408, 17.979], [8.931, 6.308, 15.028], [6.166, 2.416, 13.858], [2.11, 4.646, 13.626], [6.635, 9.244, 15.988], [2.125, 4.377, 16.246], [4.606, 8.461, 15.279], [0.462, 5.786, 14.472], [7.901, 5.504, 13.345], [3.235, 6.335, 14.548], [8.372, 8.508, 14.126], [0.308, 9.637, 18.088], [4.572, 0.839, 14.297], [1.119, 9.09, 13.092]]}, "structure_after_r2SCAN": {"cell_angstrom": [10.5, 10.5, 29.0], "elements": "O O Si O O Si O Si Si O O O Si O O O O O O O O O O Si O O O O O Si Si O Si Si O O O O Si O O O O Si Si O Si Si Si O O Si Si O Si O O O Si O O O Si O Si O O Si O O O Si O O Hf O O O Hf O Hf O O O O O O Hf O O Hf O O O O O Hf O Hf O Hf O Hf O Hf Hf O Hf Hf Hf O Hf O O Hf O O Hf O Hf O Hf O O O O O O O O Hf Hf O Hf O O O O Hf O Hf O O O Ho O Ho Gd Gd O O Ho O Ho Gd O O O O O O O Gd O", "tags": "10111001000001111011110001100110010111100010001010000010110100100001101012122121121112211211112112221122221222212121212211221221111211122221121211111111111111111111", "positions_angstrom": [[6.75, 6.758, 11.092], [4.267, 9.809, 8.812], [2.698, 1.625, 11.495], [10.386, 3.061, 13.734], [5.574, 4.575, 12.028], [1.011, 0.326, 6.764], [6.202, 9.382, 6.891], [7.623, 9.778, 12.905], [4.406, 6.244, 7.233], [1.91, 1.123, 5.663], [3.037, 5.492, 7.624], [6.726, 3.792, 5.203], [10.164, 8.204, 6.652], [1.173, 6.502, 9.921], [8.67, 0.526, 13.118], [2.872, 0.296, 12.45], [8.907, 2.93, 11.587], [7.624, 4.59, 7.622], [2.253, 9.21, 10.527], [6.175, 10.135, 13.537], [1.187, 2.163, 11.671], [2.885, 1.178, 9.974], [8.337, 10.475, 7.882], [10.288, 6.881, 9.193], [7.386, 8.302, 8.93], [1.884, 4.012, 9.376], [7.678, 9.206, 11.38], [5.408, 3.419, 7.485], [9.9, 5.67, 8.187], [2.392, 9.211, 12.168], [6.473, 5.879, 12.438], [10.489, 1.35, 7.47], [3.357, 1.663, 6.19], [1.67, 5.106, 10.574], [8.288, 2.269, 6.55], [0.418, 4.563, 11.55], [2.837, 5.231, 11.625], [4.016, 2.477, 11.953], [7.733, 7.869, 10.454], [9.252, 4.658, 5.7], [2.946, 2.609, 7.47], [0.332, 9.541, 6.038], [8.102, 9.926, 18.058], [2.288, 4.052, 7.799], [7.985, 3.82, 6.231], [8.599, 2.178, 9.186], [7.772, 2.754, 10.434], [4.647, 9.438, 7.27], [2.785, 10.196, 9.337], [0.233, 6.815, 6.016], [1.908, 10.267, 7.988], [6.268, 4.406, 8.474], [8.918, 1.454, 7.788], [4.84, 5.424, 5.867], [10.43, 3.124, 12.118], [10.433, 8.205, 8.266], [3.656, 8.362, 12.694], [6.897, 4.018, 9.887], [7.622, 9.087, 7.545], [9.206, 7.184, 10.354], [4.16, 0.255, 6.417], [5.475, 5.844, 8.442], [5.564, 2.99, 12.185], [4.175, 7.852, 7.023], [10.364, 5.351, 6.655], [8.543, 8.26, 6.492], [1.026, 4.237, 6.798], [4.253, 7.501, 13.965], [5.632, 6.815, 13.467], [4.233, 2.712, 5.273], [6.523, 2.047, 11.212], [5.255, 3.833, 5.888], [8.722, 4.183, 15.922], [6.37, 0.932, 23.323], [6.495, 2.866, 19.219], [6.373, 4.431, 23.333], [1.119, 0.93, 23.324], [7.774, 7.529, 16.541], [2.414, 9.672, 22.954], [-0.027, 7.888, 19.663], [6.368, 6.174, 19.257], [9.14, 2.679, 21.564], [5.618, 0.892, 19.581], [7.733, 7.693, 19.246], [4.894, 0.65, 16.073], [8.811, 7.931, 23.376], [6.418, 6.178, 21.371], [1.436, 2.56, 15.784], [5.273, 4.465, 19.796], [6.415, 9.681, 21.366], [1.214, 6.178, 19.255], [0.053, 0.982, 19.688], [2.67, 0.968, 19.522], [5.209, 7.933, 19.793], [6.419, 2.688, 21.369], [10.244, 6.13, 17.676], [9.272, 4.223, 17.83], [1.167, 6.176, 21.371], [2.417, 2.675, 22.957], [6.371, 7.932, 23.325], [6.668, 9.448, 19.332], [8.237, 2.332, 18.35], [7.666, 9.678, 22.95], [3.887, 9.674, 21.564], [10.253, 0.929, 21.85], [7.667, 2.677, 22.954], [8.165, 0.823, 15.835], [7.667, 6.178, 22.956], [2.415, 6.173, 22.959], [10.252, 7.928, 21.85], [3.56, 7.925, 23.381], [4.194, 0.856, 17.895], [3.565, 4.424, 23.383], [2.379, 4.381, 19.174], [5.001, 7.926, 21.854], [2.512, 7.945, 19.635], [3.889, 6.176, 21.571], [9.427, 0.899, 17.428], [1.118, 7.925, 23.326], [10.256, 4.429, 21.854], [0.249, 0.933, 15.725], [1.446, 9.74, 19.281], [8.811, 0.926, 23.375], [9.138, 9.68, 21.558], [5.411, 9.414, 17.82], [3.559, 0.92, 23.377], [1.169, 2.685, 21.37], [2.861, 9.674, 17.734], [-0.089, 4.424, 19.702], [0.161, 2.714, 17.605], [3.883, 7.964, 18.162], [5.006, 4.428, 21.858], [5.099, 6.308, 17.74], [1.428, 2.566, 19.28], [2.721, 2.495, 14.327], [3.891, 2.678, 21.57], [1.165, 9.676, 21.367], [8.814, 4.426, 23.377], [5.0, 0.926, 21.851], [5.192, 2.74, 17.786], [9.269, 8.074, 17.79], [1.122, 4.428, 23.332], [7.576, 4.697, 18.748], [9.139, 6.178, 21.567], [10.12, 9.822, 14.378], [10.172, 8.185, 15.833], [8.227, 2.483, 14.41], [3.705, 4.483, 17.462], [1.422, 6.866, 15.731], [2.671, 2.232, 17.33], [2.497, 6.53, 17.636], [8.77, 6.383, 14.819], [6.032, 2.567, 13.688], [1.984, 4.719, 13.543], [6.568, 9.367, 15.79], [1.872, 4.512, 15.942], [4.512, 8.411, 15.277], [0.29, 5.927, 14.205], [7.775, 5.367, 13.216], [3.168, 6.36, 14.364], [8.219, 8.631, 13.949], [0.079, 9.717, 17.824], [4.439, 0.973, 14.078], [1.1, 8.992, 13.071]]}, "notes_on_the_results": {"known_limit": "Where our DFT code holds a lanthanide's 4f shell in the core, it uses pslibrary's PAW files with an added f projector. That projector was set by agreement with VASP, so a repeat in VASP isn't wholly independent. "}, "run_times": ["melt and quench of 2 cells with the learned potential PET-MAD, 64 runs (164 atoms): 2,110 to 5,670 s each on 4 vCPUs (AMD EPYC, Intel Xeon).", "r²SCAN relaxation in VASP, 128 runs (164 atoms): 1,532 to 10,243 s each on 16 vCPUs (AMD EPYC, Intel Xeon).", "HSE06 single point in VASP, 4 runs (164 atoms): 1,679 to 2,540 s each on 16 vCPUs (AMD EPYC, Intel Xeon)."]}